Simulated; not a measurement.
{"formula": "RuIr3O8", "space_group": "Immm", "property": "surface energy and work function", "of": {"face": "(1 0 1)", "terminations": ["Ru, with O at 0.86 Å beneath it as cut", "O, with IrO2 at 0.26 Å, O at 0.52 Å and Ir at 1.38 Å beneath it as cut"]}, "method": {"name": "r²SCAN on a slab", "program": "dft", "known_error": "In our r²SCAN tests on four faces of Fe and Ni, work functions were 0.25 to 1.0 eV too low, and Fe's mean surface energy matched measurement; other magnets' are untested."}, "notes": ["Those differ slightly, which adds to the error of any difference between the runs, and can by itself fail a check.", "The slab was started in the crystal's magnetic order, and no other was tried at the face.", "The surface stress is rough: in our test on one face of a metal, it went from 0.8 to 1.9 N/m with the mesh and the thickness.", "The moments are sizes, for each element's outermost atoms, however deep those lie. Each is within a sphere whose radius is about 0.4 of its atom's shortest bond, so a change in that bond at the face changes the value by that alone.", "The cut breaks 10.6 Ru–O (1.95 to 1.99 Å) and 7.1 Ir–O (2.00 Å) bonds per nm², for the two new faces together.", "The slab's two sides differ, so its energy and stress are their means, and any pair of numbers is in the order of the terminations.", "The slab is bare and stoichiometric. A learned potential (PET-OMat) chose its cut and starting positions, from which r²SCAN relaxed it, with its middle held. A reconstruction may have been missed, and no other thickness was tried.", "The values leave out spin–orbit coupling.", "The remaining notes are on the crystal's structure and ground state.", "Without a U, r²SCAN can turn an insulating oxide or halide with moments into a metal.", "The magnetic orders were compared without spin–orbit coupling, which is strong on Ru, and can change which is lowest.", "r²SCAN can give a metal moments that are too large, or that the real one lacks, and can choose the wrong order."], "structure": {"cell": {"a": 6.301, "b": 6.342, "c": 6.346}, "sites": [["Ru", "2a", 0, 0, 0], ["Ir", "2b", 0, 0.5, 0.5], ["Ir", "4f", 0.2509, 0.5, 0], ["O", "4i", 0, 0, 0.3077], ["O", "4j", 0.5, 0, 0.3081], ["O", "8n", 0.2493, 0.1918, 0]], "relaxed_in": "r²SCAN", "starting_structure": "an ordered model of a disordered alloy, made by putting other elements into a structure from the Materials Project or the Crystallography Open Database and relaxing it with the learned potential PET-OMat", "slab": {"atoms": 36, "thickness_A": 13.4, "surface_cell": {"a": 5.48, "b": 5.48, "gamma": 70.7}}}, "values": {"mean_surface_energy_J_per_m2": 2.43, "work_function_eV": [4.09, 6.17], "mean_tensile_surface_stress_averaged_over_directions_N_per_m": -0.2, "outer_atoms_move_out_from_slab_middle_A": [{"Ru": -0.24}, {"O": -0.06}], "moment_within_spheres_of_topmost_atoms_μB": [{"Ru": 0.33}, {"Ru": 0.42}], "their_moment_within_spheres_in_the_crystal_μB": [{"Ru": 0.49}, {"Ru": 0.49}]}, "ground_state": {"method": "r²SCAN", "program": "dft", "energy_above_hull_meV_per_atom": 0, "magnetic_order": "ferromagnetic"}, "notes_on_the_results": {"notes": ["Another cut of this face gives 2.34 J/m²."]}, "run_times": {"this_property": ["The learned potential PET-OMat, first guess at the structure, which DFT may not use (12 atoms): 9 s on 4 vCPUs (AMD EPYC).", "The learned potential PET-OMat, screening and relaxations of candidate slabs, 3 runs (at most 96 atoms): from 2.6 min (1 face) to 7.9 min (13 faces) on 16 vCPUs (AMD EPYC), summing to 13 min.", "r²SCAN relaxation in a fixed cell, 2 runs (spin-polarised, cell with vacuum): 7.0 min (36 atoms, 49 k-points, 6 steps) and 10 min (48 atoms, 36 k-points, 5 steps) on 16 vCPUs (AMD EPYC).", "r²SCAN single point, 5 runs (spin-polarised): from 40 s (12 atoms, 1,500 k-points) to 5.0 min (72 atoms, 60 k-points, cell with vacuum) on 16 vCPUs (AMD EPYC), summing to 12 min.", "r²SCAN single point (12 atoms, 1,701 k-points, spin-polarised): 7 s on one H100 GPU.", "r²SCAN single point (12 atoms, 1,500 k-points, spin-polarised): 2.5 min on 4 vCPUs (Intel Xeon Platinum 8375C).", "r²SCAN relaxation in a fixed cell, 4 runs (spin-polarised, cell with vacuum): from 2.3 min (36 atoms, 49 k-points, 6 steps) to 4.2 min (72 atoms, 28 k-points, 6 steps) on 16 vCPUs (AMD EPYC), summing to 13 min.", "r²SCAN single point (36 atoms, 100 k-points, spin-polarised, cell with vacuum): 4.7 min on 16 vCPUs (AMD EPYC).", "Together these used 16 vCPU-hours and 7 s of an H100.", "These runs were for 4 cuts of its faces together."]}}